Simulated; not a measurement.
{"formula": "GaAlF6", "space_group": "R-3", "property": "point defect", "of": {"defect": "F vacancy"}, "method": {"name": "DD-RSH-CAM supercell at one k-point, with the atoms held where r²SCAN left them after a search in PBEsol, and corrected for its size", "program": "VASP 6.6.1, with our DFT code for the band gap and the permittivities, and pydefect 0.10.1 for the correction", "known_error": "Seven anion vacancies' levels were 0.2 eV from measured ones on average."}, "notes": ["Charges from +1 to −1 were calculated, in a supercell of 64 atoms whose images lie 9.8 Å apart. There, at one mean-value k-point, away from Γ, VASP relaxed seven defect structures with PBEsol, and then, with r²SCAN, the best at each charge that the defect held. A relaxation stops, often at its first step in the second functional, once it is predicted to gain under 4 meV more in the first or 8 meV in the second, and that gain is counted. One that runs out of steps may have up to 50 meV left. The size correction (after Kumagai and Oba) uses a static permittivity of 5.2 to 5.7 by axis.", "In our tests on seven alkali halides, DD-RSH-CAM's gap was within 0.45 eV of the measured one in five, and 0.8 and 1.3 eV too wide in the two fluorides. So this gap may be too wide, and levels may lie nearer one edge or both than is given.", "The remaining notes are on the crystal's structure and ground state.", "The gap of a halide in r²SCAN is typically 25 to 35% too narrow, by our tests."], "caution": "Some of these results are doubtful; see the notes after them.", "structure": {"cell": {"a": 4.903, "c": 12.792}, "sites": [["Ga", "3a", 0, 0, 0], ["Al", "3b", 0, 0, 0.5], ["F", "18f", 0.0082, 0.3986, 0.2481]], "relaxed_in": "r²SCAN", "starting_structure": "a calculated one from the Alexandria database"}, "values": {"host_band_gap_eV": 13.65, "stable_charges": [1, -1], "further_charges_may_be_stable": true, "transition_levels": [{"charges": "+1/-1", "above_valence_band_eV": 10.01, "below_conduction_band_eV": 3.64}]}, "ground_state": {"method": "r²SCAN", "program": "our DFT code", "energy_above_hull_meV_per_atom": 4, "magnetic_order": "none"}, "notes_on_the_results": {"notes": ["VASP then ran DD-RSH-CAM on three of the defect's structures and on the perfect cell, with the atoms held. Those are the states that were stable in r²SCAN or might become so, and the hybrid hasn't tested any other charge. The valence-band top is the perfect cell's highest level, moved by r²SCAN's step from its k-point to the true top, and the gap of 13.6 eV is DD-RSH-CAM's by our DFT code. DD-RSH-CAM's share of exact exchange falls from 100% at short range to 48% at long range, which is the inverse of the crystal's electronic permittivity, and is half way between at 0.3 Å.", "As the Fermi level rises through the gap, the defect's charge goes from +1 to −1. (+1/−1) lies 10.01 eV above the valence-band top and 3.64 eV below the conduction-band bottom. It takes more than one electron at once, but there the charge 0 lies 0.04 eV higher, so near that a negative U isn't shown.", "Counting from the valence-band top, the study from r²SCAN's energies, in HSE06's gap of 8.9 eV, has (+1/0) at 6.52 eV; (0/−1) at 6.52 eV. That puts (+1/0) 2.41 eV and (0/−1) 2.41 eV below HSE06's conduction-band bottom.", "At a charge of +1, its nearest Al (at first 1.81 Å away) moves about 0.25 Å outwards, and its nearest Ga (at first 1.89 Å away) moves about 0.3 Å outwards. At a charge of −1, its nearest Al (at first 1.81 Å away) moves about 0.1 Å inwards, and its nearest Ga (at first 1.89 Å away) moves about 0.85 Å inwards.", "At a charge of −1, DD-RSH-CAM leaves a force of 0.8 eV/Å, net of any in the perfect cell, on an atom, so that state might gain up to some tenths of an eV by relaxing."]}, "run_times": {"this_property": ["Our DFT code, r²SCAN DFPT permittivity and Born charges with their ground state (8 atoms, 100 k-points, further k-points of its own for the field's response): 11 s on 4 vCPUs (AMD EPYC).", "Our DFT code, RPA@r²SCAN dielectric matrix at one q-point with its ground state (8 atoms, 9 k-points, 797 empty bands, 150 eV screening cutoff): 22 s on 4 vCPUs (Intel Xeon).", "Our DFT code, DD-RSH-CAM single point (8 atoms, 4×4×4 k-mesh): 10 s on 16 vCPUs (AMD EPYC).", "Our DFT code, DD-RSH-CAM's screened stand-in single point with band energies (8 atoms, 4×4×4 k-mesh, bands at 1 k-point): 13 s on 16 vCPUs (AMD EPYC).", "Our DFT code, r²SCAN single point (8 atoms, 100 k-points): 5 s on 4 vCPUs (AMD EPYC).", "Our DFT code, HSE06 single point with band energies (8 atoms, 4×4×4 k-mesh, bands at 1 k-point): 15 s on 16 vCPUs (AMD EPYC).", "Our DFT code, r²SCAN single point with band energies (8 atoms, 6×6×6 k-mesh, bands at 4 k-points): 6 s on 4 vCPUs (AMD EPYC).", "Our DFT code, r²SCAN DFPT Γ-point phonons, permittivity and Born charges with their ground state (8 atoms, 100 k-points, further k-points of its own for the field's response): 11 s on 16 vCPUs (AMD EPYC).", "pydefect, finite-size charge corrections, 8 runs: 2 to 3 s each on 4 vCPUs, summing to 21 s.", "Its runs, timed or not, include those on the perfect crystal, and the semilocal search for the defect's structures."]}}